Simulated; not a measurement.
{"formula": "MgRhIrGa", "space_group": "F-43m", "property": "relaxed structure and formation energy", "method": {"name": "r²SCAN", "program": "our DFT code", "known_error": "On alloys and other crystals with few anions or none in our tests, it missed measured formation enthalpies by 0.05 eV per atom and volumes by 1.5% on average. Its competing phases and elements may have used one too. Put on one zero, their energies agreed within 0.13 meV per atom in nine of ten, but about one magnetic run in fifty ended in another state."}, "notes": ["A learned potential took the relaxation's first steps, and DFT finished it. No distortion of lower symmetry was looked for, except any that an order of spins or orbitals brings, so the crystal may be unstable against one.", "The values with spin–orbit coupling rest on a further run, with no atom moved. All the others leave it out. In our tests on six compounds, our DFT code and VASP differed by 0.01 eV per atom on average in the coupling's effect on the formation energy.", "The hull is built from a list of measured and predicted phases of these elements, in the same method. Most of those were relaxed by a learned potential and then loosely by DFT, which in a few left the potential's cell as it was.", "In our tests the cohesive energies of 22 transition metals missed by 0.4 eV per atom on average, and a compound carries its elements' errors in proportion.", "The states at the Fermi level are averaged over about 0.1 eV.", "The formation energy is relative to hcp Mg, fcc Rh, fcc Ir and α-Ga.", "Our list of phases has no other structure of this formula, so none was compared."], "values": {"formation_energy_eV_per_atom": -0.624, "energy_above_hull_meV_per_atom": 2, "cohesive_energy_eV_per_atom": 4.9, "band_gap_eV": 0.0, "states_at_fermi_level_per_eV_per_atom": 0.25, "unenhanced_sommerfeld_coefficient_mJ_per_K2_per_mol_of_atoms": 0.59, "density_g_per_cm3": 11.57, "volume_Å3_per_atom": 13.97, "magnetic_order": "none", "formation_energy_with_spin_orbit_eV_per_atom": -0.608, "band_gap_with_spin_orbit_eV": 0.0, "states_at_fermi_level_with_spin_orbit_per_eV_per_atom": 0.26, "dimensions_of_bonding": 3, "is_polar": false, "nearest_neighbours_Å": {"Ir–Ga": 2.63, "Mg–Rh": 2.63, "Rh–Ga": 2.63}, "neighbours": {"Mg": "4 Rh at 2.63 Å, 4 Ir at 2.63 Å and 6 Ga at 3.03 Å", "Rh": "4 Ga at 2.63 Å, 4 Mg at 2.63 Å and 6 Ir at 3.03 Å", "Ir": "4 Ga at 2.63 Å, 4 Mg at 2.63 Å and 6 Rh at 3.03 Å", "Ga": "4 Rh at 2.63 Å, 4 Ir at 2.63 Å and 6 Mg at 3.03 Å"}, "lowest_mixture_of_other_formulas": [{"formula": "MgRh3Ga2", "space_group": "P-3m1", "share_of_atoms": 0.5, "formation_energy_eV_per_atom": -0.778, "structure_is_by_analogy": true}, {"formula": "MgIr2Ga", "space_group": "Fm-3m", "share_of_atoms": 0.333, "formation_energy_eV_per_atom": -0.51, "structure_is_from": "the Materials Project"}, {"formula": "MgIr", "space_group": "Cmce", "share_of_atoms": 0.167, "formation_energy_eV_per_atom": -0.401, "structure_is_from": "the Materials Project"}], "energy_above_that_mixture_meV_per_atom": 2}, "structure": {"cell": {"a": 6.068}, "sites": [["Mg", "4a", 0, 0, 0], ["Rh", "4c", 0.25, 0.25, 0.25], ["Ir", "4d", 0.75, 0.75, 0.75], ["Ga", "4b", 0.5, 0.5, 0.5]], "relaxed_in": "r²SCAN", "before_relaxation": {"source": "a calculated one from the Open Quantum Materials Database", "space_group": "F-43m", "cell": {"a": 6.124}, "sites": [["Mg", "4a", 0, 0, 0], ["Rh", "4c", 0.25, 0.25, 0.25], ["Ir", "4d", 0.75, 0.75, 0.75], ["Ga", "4b", 0.5, 0.5, 0.5]]}}, "notes_on_the_results": {"notes": ["The relaxed crystal is itself among the listed phases, one from Alexandria.", "No lower state came from starting with parallel spins."]}, "run_times": {"relaxation_and_ground_state": ["The learned potential PET-MAD, first guess at the structure, which DFT may not use (4 atoms): 13 s on 4 vCPUs (AMD EPYC).", "Our DFT code, r²SCAN single point, 4 runs (4 atoms): from 6 s (6×6×6 k-mesh, spin-polarised) to 8 s (8×8×8 k-mesh, spin-polarised, light settings) on 4 vCPUs (AMD EPYC), summing to 26 s.", "Our DFT code, r²SCAN relaxation, 2 runs (4 atoms, 4 steps): 8 s (9×9×9 k-mesh) and 18 s (16×16×16 k-mesh) on 4 vCPUs (AMD EPYC).", "Our DFT code, r²SCAN single point with band energies (4 atoms, 9×9×9 k-mesh, bands at 132 k-points): 8 s on 4 vCPUs (AMD EPYC).", "Our DFT code, r²SCAN single point with density of states (4 atoms, 14×14×14 k-mesh): 10 s on 4 vCPUs (AMD EPYC).", "Our DFT code, r²SCAN+SOC single point with density of states (4 atoms, 14×14×14 k-mesh): 9 s on 16 vCPUs (AMD EPYC).", "Together these used 7.9 vCPU-minutes."]}}